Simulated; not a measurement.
{"formula": "Rb3Ga2F9", "space_group": "P6_3/mmc", "property": "refractive index and optical absorption", "method": {"name": "r²SCAN by independent particles, moved to HSE06's gap, without excitons, local fields, phonons or spin–orbit coupling", "program": "dft", "known_error": "In our tests on 54 crystals with direct gaps over 1.2 eV, it missed the refractive index measured below the gap by 3% on average, while Abbe numbers were about a quarter too high, and absorption near the edge was often only half the measured."}, "notes": ["The onsets rest on HSE06's gap, which is too narrow in such halides, and leave out excitons, which lower a real edge and so take back part of that error. In our tests on five, that gap lay from 1.5 eV under the measured edge of absorption to 0.3 above it.", "The remaining notes are on the crystal's structure and ground state.", "The gap of a halide in r²SCAN is typically 25 to 35% too narrow, by our tests."], "values": {"refractive_index_at_long_wavelengths": 1.42, "electronic_permittivity": 2.01, "refractive_index_at_589_nm": 1.42, "refractive_index_at_589_nm_by_polarisation": {"across c": 1.42, "along c": 1.43}, "birefringence_at_long_wavelengths": 0.007, "birefringence_at_589_nm": 0.007, "abbe_number": 100, "onset_of_direct_absorption_at_1_per_μm_eV": 8.39, "onset_above_band_gap_eV": 0.07, "onset_of_direct_absorption_at_10_per_μm_eV": 9.19, "direct_absorption_at_589_nm_per_μm": 0, "efficiency_of_an_ideal_solar_cell_0.5_μm_thick_by_direct_absorption_percent": 0.0}, "structure": {"cell": {"a": 6.015, "c": 15.183}, "sites": [["Rb", "2b", 0, 0, 0.25], ["Rb", "4f", "1/3", "2/3", 0.0746], ["Ga", "4f", "1/3", "2/3", 0.658], ["F", "6h", 0.529, 0.058, 0.25], ["F", "12k", 0.1817, 0.3634, 0.5986]], "relaxed_in": "r²SCAN", "starting_structure": "a calculated one from the Alexandria database"}, "ground_state": {"method": "r²SCAN", "program": "dft", "energy_above_hull_meV_per_atom": 28, "magnetic_order": "none"}, "notes_on_the_results": {"notes": ["Every transition is moved up by 1.37 eV, which makes the least direct gap 8.32 eV, as in HSE06. That is also its band gap.", "The transition across r²SCAN's least direct gap, at Γ, is allowed: its Kane energy 2|p|²/m is 1.38 eV, as a mean over polarisations (2.1 across c and 0.00 along c). That is summed over the 5 transitions within about 0.03 eV of the lowest.", "Some polarisation reaches 1 per μm at 8.36 eV, and at 8.66 eV all of them do, a spread of 0.30 eV. By axis, it is first reached at 8.36 eV across c and 8.66 eV along c.", "Up to 15 eV, the mean ε₂, smoothed by 0.1 eV, has peaks of 0.98 at 10.1 eV, 0.87 at 11.0 eV, 0.84 at 11.8 eV and 1.8 at 13.7 eV."]}, "run_times": {"this_property": ["HSE06 single point with band energies (28 atoms, 18 k-points, bands at 2 k-points): 36 s on 16 vCPUs (Intel Xeon).", "r²SCAN single point with independent-particle optics (28 atoms, 50 k-points, 226 bands, k·p interpolation between the k-points): 2.4 min on 4 vCPUs (Intel Xeon).", "r²SCAN single point with independent-particle optics (28 atoms, 50 k-points, 1 k-point for the optics, 70 empty bands): 86 s on 4 vCPUs (Intel Xeon).", "Together these used 25 vCPU-minutes."]}}